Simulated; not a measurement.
{"formula": "AgCO2", "space_group": "P2_1/c", "property": "refractive index and optical absorption", "method": {"name": "r²SCAN by independent particles, moved to HSE06's gap, without excitons, local fields, phonons or spin–orbit coupling", "program": "dft", "known_error": "In our tests on 54 crystals with direct gaps over 1.2 eV, it missed the refractive index measured below the gap by 3% on average, while Abbe numbers were about a quarter too high, and absorption near the edge was often only half the measured."}, "notes": ["Local fields, which are strong in a molecule or a molecular ion, would lower the index most along its bonds, and can halve the birefringence, though they hardly changed a carbonate's.", "Coordinates of k are in the reciprocal axes of the conventional cell.", "The remaining notes are on the crystal's structure and ground state.", "r²SCAN puts Cu's and Ag's filled d levels too high, so such a compound's gap is typically 0.8 to 1.5 eV too narrow, and can close."], "values": {"refractive_index_at_long_wavelengths": 1.92, "electronic_permittivity": 3.71, "refractive_index_at_589_nm": 1.97, "refractive_index_at_589_nm_by_polarisation": {"at 18° from a": 1.81, "along b": 1.99, "at 32° from c": 2.11}, "birefringence_at_long_wavelengths": 0.279, "birefringence_at_589_nm": 0.304, "abbe_number": 26, "onset_of_direct_absorption_at_1_per_μm_eV": 4.09, "onset_above_band_gap_eV": 0.07, "onset_of_direct_absorption_at_10_per_μm_eV": 4.46, "direct_absorption_at_589_nm_per_μm": 0, "efficiency_of_an_ideal_solar_cell_0.5_μm_thick_by_direct_absorption_percent": 0.0}, "structure": {"cell": {"a": 3.348, "b": 6.308, "c": 9.456, "beta": 103.18}, "sites": [["Ag", "4e", 0.1341, 0.0047, 0.1529], ["C", "4e", 0.4024, 0.6114, 0.0027], ["O", "4e", 0.1561, 0.6724, 0.8891], ["O", "4e", 0.497, 0.2119, 0.3801]], "relaxed_in": "r²SCAN", "starting_structure": "a measured one from the Crystallography Open Database"}, "ground_state": {"method": "r²SCAN", "program": "dft", "energy_above_hull_meV_per_atom": 186, "magnetic_order": "none"}, "notes_on_the_results": {"notes": ["Every transition is moved up by 1.28 eV, which makes the least direct gap 4.06 eV, as in HSE06. The band gap in HSE06 is 4.02 eV, and without phonons nothing is absorbed between the two.", "The transition across r²SCAN's least direct gap, at a point near k = (0.11, 0.37, −0.2), is weak: its Kane energy 2|p|²/m is 0.03 eV, as a mean over polarisations. No transition at that point up to 3.0 eV higher has a mean Kane energy of 1 eV.", "Some polarisation reaches 1 per μm at 4.07 eV, and at 4.31 eV all of them do, a spread of 0.24 eV. The first polarisation lies along b and the last perpendicular to the bc plane, 90° apart.", "Up to 11 eV, the mean ε₂, smoothed, has peaks of 3.6 at 5.8 eV, 3.1 at 7.8 eV and 3.8 at 9.5 eV.", "The onsets share the error of HSE06's gap. In our tests on crystals other than halides to which it gave 4 to 6 eV, HSE06 missed 14 measured band gaps by 0.4 eV on average, nearly always too narrow, and 28 edges of absorption by as much, either way."]}, "run_times": {"this_property": ["HSE06 single point with band energies (16 atoms, 48 k-points, bands at 5 k-points): 29 s on 16 vCPUs (AMD EPYC).", "r²SCAN single point with independent-particle optics, 2 runs (16 atoms, 84 k-points): 17 s (1 k-point for the optics, 25 empty bands) and 4.5 min (45 empty bands) on 4 vCPUs (AMD EPYC).", "Together these used 27 vCPU-minutes."]}}